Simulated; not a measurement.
{"reaction": "GeCl3(NHEt) → GeHCl3 + HN=CHMe", "what": "β-Hydride elimination from NHEt in trichloro(ethylamino)germane, in the gas", "ligands": {"NHEt": "ethylamido"}, "about": "Each species is calculated as one uncharged molecule in vacuum, in its lowest form found, whatever its form in a real solid, liquid or vapour. Molecules are chosen to fill series, and some have never been made.", "series": ["β-Hydride elimination from NHEt in MCl3(NHEt), in the gas", "β-Hydride elimination from X in GeCl3X, in the gas"], "method": {"program": "The DFT code, in Gaussian basis sets, with all electrons and scalar relativity (X2C).", "structures": "Shapes, conformers and spins were searched with the learned potential OrbMol-v2. The lowest few of each spin were then relaxed in PBE0-D3(BJ), which also gave the harmonic vibrations. That used x2c-TZVPPall on C and H, and the energies' basis on other atoms.", "energies": "Single points on those structures, each with a search for lower electronic states, in x2c-TZVPPall (quadruple zeta from K on) with added diffuse functions, and with no counterpoise correction. Open shells are unrestricted, and so is a singlet where that lowers it. Each species has the spin that is lowest in ωB97M-V, which is the main method. ωB97M(2) is a double hybrid.", "CCSD(T)": "On restricted Hartree–Fock orbitals, in x2c-TZVPPall, plus MP2's change on going to x2c-QZVPPall with added diffuse functions. Hf to Hg instead have cc-pwCVTZ-PP and cc-pwCVQZ-PP, with core potentials. The valence is correlated, with any shells just under it, and the rest is frozen. It isn't extrapolated to a complete basis.", "thermal_terms": "An ideal gas at 1 bar, of rigid rotors with PBE0-D3(BJ)'s unscaled harmonic vibrations. The entropy of modes under about 100 cm⁻¹ is damped by Grimme's formula. Only one conformer counts, so entropies and free energies of floppy molecules are rough. All the methods share these terms, and the spin–orbit shift.", "charges_and_bond_orders": "Intrinsic charges and spin populations come from the DFT code's own form of intrinsic atomic orbitals, and bond orders are Wiberg–Mayer indices in similar orbitals.", "spin_orbit_coupling": "Only degenerate radicals' first-order lowering is counted, from their PBE0 orbitals, or for a free atom from the DFT code's built-in PBE atom."}, "check_against_measurements": "This kind of step is unchecked, as the check had no such case. On 16 measured enthalpies of reductive elimination (of H2, CH4, SiH4 or a halogen, mostly from groups 13 and 14), ωB97M-V is off by a mean of 11 kJ/mol (3.7%), and passes the marks that were set beforehand.", "check_of_the_search": "Of 139 random reactions that were searched again, with 2.5 times the effort and other random starts, 0 of 263 species and 2 of 32 saddles came out over 4 kJ/mol lower. The largest fall in a barrier was 41 kJ/mol (13%). The reaction enthalpies moved by a mean of 0.1 kJ/mol (0.04%). That leaves out 1 whose repeat hadn't ended.", "products_less_reactants": {"enthalpy_at_298_K_kJ_per_mol": {"ωB97M-V": 110.1, "PBE0-D3(BJ)": 119.1, "r²SCAN-D4": 113.1, "ωB97M(2)": 114.4, "CCSD(T)": 112.0}, "agreement": "The 5 values agree on its sign. They span 9 kJ/mol, or 8% of ωB97M-V's.", "its_parts_kJ_per_mol": {"ωB97M-V electronic energy": 126.4, "spin–orbit shift": 0.0, "PBE0-D3(BJ) zero-point energy": -16.8, "heating to 298 K": 0.5}, "PBE0-D3(BJ)_entropy_at_298_K_J_per_mol_K": 159, "ωB97M-V_Gibbs_energy_at_1_bar_kJ_per_mol": {"298 K": 63, "500 K": 28, "700 K": -6}, "D3(BJ)_dispersion's_part_of_PBE0's_value_kJ_per_mol": 12.2}, "barrier": {"path": "One step, in the reactant's spin, in which a hydrogen moves from the ligand's β carbon to the centre, through a four-membered ring. No other mechanism was searched, and one may be faster.", "search": "It's the lowest found in 16 tries with the learned potential OrbMol-v2, refined in PBE0-D3(BJ). Only the potential's own saddle, which lies close by, was followed downhill to both sides.", "check_against_measurements": "This reaction counts as unchecked, as the check had too few cases like it. A check on 9 measured activation energies (of β-hydride elimination from alkyls of B, Al and Ga, and of the decay of SiH4, Si2H6 and GeH4) missed its marks, as only 5 gave a saddle in PBE0. With ωB97M-V added for such saddles, 9 of the same cases give one, and ωB97M-V is off by a mean of 10 kJ/mol (6.3%), and most on Si2H6, whose saddle lies under its products. Its changes between like molecules are 83% off, and too few are clear for a verdict.", "from_the_separate_reactants_to_the_saddle_without_tunnelling": {"enthalpy_at_298_K_kJ_per_mol": {"ωB97M-V": 282.8, "PBE0-D3(BJ)": 272.5, "r²SCAN-D4": 260.9, "ωB97M(2)": 290.2, "CCSD(T)": 292.1}, "agreement": "The 5 values agree on its sign. They span 31 kJ/mol, or 11% of ωB97M-V's.", "its_parts_kJ_per_mol": {"ωB97M-V electronic energy": 298.8, "spin–orbit shift": 0.0, "PBE0-D3(BJ) zero-point energy": -15.2, "heating to 298 K": -0.9}, "PBE0-D3(BJ)_entropy_at_298_K_J_per_mol_K": -7, "ωB97M-V_Gibbs_energy_at_1_bar_kJ_per_mol": {"298 K": 285, "500 K": 285, "700 K": 286}, "D3(BJ)_dispersion's_part_of_PBE0's_value_kJ_per_mol": -2.4}, "saddle_in_PBE0-D3(BJ)": {"imaginary_wavenumber_cm⁻¹": 752, "breaking": [{"bond": "C–H", "length_Å": 1.816, "order": 0.21}, {"bond": "Ge–N", "length_Å": 1.938, "order": 0.58}], "forming": [{"bond": "Ge–H", "length_Å": 1.691, "order": 0.53}], "moving_hydrogen's_intrinsic_charge_e": -0.17, "centre's_intrinsic_charge_e": 1.01, "atoms_Å": "Ge 0.000 0.000 0.000; Cl -1.499 0.969 -1.270; Cl -1.348 -1.547 0.754; Cl 0.887 1.877 0.686; C 3.374 -1.382 -0.477; C 1.901 -1.407 -0.559; N 1.183 -0.656 -1.388; H 3.777 -0.394 -0.694; H 3.708 -1.716 0.504; H 3.763 -2.094 -1.215; H 1.192 -0.716 0.963; H 1.397 -2.283 -0.159; H 1.691 0.084 -1.857"}}, "rates": {"method": "Transition-state theory for this one path, with no tunnelling or recrossing. It's capped where the step or its reverse would outrun the collisions of hard spheres 5 Å across. It's the forward rate alone, in the high-pressure limit, so a small molecule at a reactor's pressure can be far slower, and a surface far faster. The rates aren't checked against measurements, and an error of 10 kJ/mol changes one 8-fold at 300 °C. The methods share their entropies, whose error can be tenfold too, and isn't in the spread.", "200 °C": {"log10_of_the_rate_per_s": {"ωB97M-V": -18.5, "PBE0-D3(BJ)": -17.4, "r²SCAN-D4": -16.1, "ωB97M(2)": -19.3, "CCSD(T)": -19.5}, "spread_across_methods_in_powers_of_ten": 3.4, "in_ωB97M-V": {"set_by": "the saddle", "ΔH_kJ_per_mol": 282, "log10_of_the_prefactor_of_exp(−ΔH/RT)_per_s": 12.7}}, "300 °C": {"log10_of_the_rate_per_s": {"ωB97M-V": -13.0, "PBE0-D3(BJ)": -12.0, "r²SCAN-D4": -11.0, "ωB97M(2)": -13.6, "CCSD(T)": -13.8}, "spread_across_methods_in_powers_of_ten": 2.8, "in_ωB97M-V": {"set_by": "the saddle", "ΔH_kJ_per_mol": 282, "log10_of_the_prefactor_of_exp(−ΔH/RT)_per_s": 12.8}}, "400 °C": {"log10_of_the_rate_per_s": {"ωB97M-V": -9.1, "PBE0-D3(BJ)": -8.3, "r²SCAN-D4": -7.4, "ωB97M(2)": -9.6, "CCSD(T)": -9.8}, "spread_across_methods_in_powers_of_ten": 2.4, "in_ωB97M-V": {"set_by": "the saddle", "ΔH_kJ_per_mol": 282, "log10_of_the_prefactor_of_exp(−ΔH/RT)_per_s": 12.8}}}, "species": [{"species": "GeCl3(NHEt)", "name": "trichloro(ethylamino)germane", "formula": "C2H6Cl3GeN", "spin": "singlet", "starts_relaxed": {"by the learned potential": 24, "by DFT, until clearly higher": 3}, "in_PBE0-D3(BJ)": {"bonds_to_the_centre": [{"ligand": "Cl", "count": 2, "distances_Å": {"Ge–Cl": 2.122}, "bond_order": 0.89, "relaxed_force_constant_N_per_m": 267, "ligand's_intrinsic_charge_e": -0.28}, {"ligand": "Cl", "count": 1, "distances_Å": {"Ge–Cl": 2.141}, "bond_order": 0.84, "relaxed_force_constant_N_per_m": 243, "ligand's_intrinsic_charge_e": -0.31}, {"ligand": "NHEt", "count": 1, "distances_Å": {"Ge–N": 1.793}, "bond_order": 0.91, "relaxed_force_constant_N_per_m": 350, "ligand's_intrinsic_charge_e": -0.24}], "angles_degrees": {"Cl–Ge–Cl": [106, 108, 110], "Cl–Ge–N": [108, 109, 115]}, "centre's_charge_e": {"intrinsic": 1.12, "Bader": 2.04}, "dipole_moment_D": 2.81, "highest_filled_level_eV": -7.78, "orbital_gap_eV": 6.24, "zero_point_energy_kJ_per_mol": 229.3, "entropy_at_298_K_J_per_mol_K": 432, "strongest_harmonic_infrared_bands_[cm⁻¹,km/mol]": [[430, 68], [448, 92], [533, 88], [1141, 97], [3015, 36]], "atoms_Å": "Ge 0.000 0.000 0.000; Cl -1.001 1.517 -1.094; Cl -0.120 -1.855 -1.025; Cl -1.031 -0.278 1.856; C 4.060 0.007 0.693; C 2.615 -0.336 0.987; N 1.722 0.471 0.161; H 4.267 1.054 0.924; H 4.730 -0.606 1.299; H 4.288 -0.161 -0.360; H 2.408 -0.214 2.057; H 2.430 -1.387 0.748; H 1.833 1.465 0.310"}}, {"species": "GeHCl3", "name": "trichlorogermane", "formula": "HCl3Ge", "spin": "singlet", "starts_relaxed": {"by the learned potential": 16, "by DFT, until clearly higher": 3}, "in_PBE0-D3(BJ)": {"bonds_to_the_centre": [{"ligand": "H", "count": 1, "distances_Å": {"Ge–H": 1.516}, "bond_order": 0.87, "relaxed_force_constant_N_per_m": 286, "ligand's_intrinsic_charge_e": -0.07}, {"ligand": "Cl", "count": 3, "distances_Å": {"Ge–Cl": 2.123}, "bond_order": 0.9, "relaxed_force_constant_N_per_m": 267, "ligand's_intrinsic_charge_e": -0.28}], "angles_degrees": {"Cl–Ge–Cl": [108], "Cl–Ge–H": [110, 111]}, "centre's_charge_e": {"intrinsic": 0.92, "Bader": 1.84}, "dipole_moment_D": 1.48, "highest_filled_level_eV": -9.39, "orbital_gap_eV": 7.68, "zero_point_energy_kJ_per_mol": 32.2, "entropy_at_298_K_J_per_mol_K": 329, "strongest_harmonic_infrared_bands_[cm⁻¹,km/mol]": [[178, 7], [416, 12], [444, 189], [702, 101], [2209, 36]], "atoms_Å": "Ge 0.000 0.000 0.000; H 1.104 -0.833 -0.620; Cl 0.609 2.025 0.188; Cl -0.490 -0.735 1.931; Cl -1.747 -0.065 -1.206"}}, {"species": "HN=CHMe", "name": "ethanimine", "formula": "C2H5N", "smiles": "CC=N", "spin": "singlet"}], "run_times": ["search over shapes, conformers and spins, with the learned potential OrbMol-v2, 3 runs (5 to 13 atoms): 15 to 77 s each on 4 vCPUs (AMD EPYC).", "PBE0-D3(BJ) relaxations and vibrations, in the DFT code (13 atoms): 237 s on 8 vCPUs (AMD EPYC).", "single points in four functionals, with PBE0's charges and bond orders, in the DFT code, 2 runs (13 atoms): 96 to 103 s each on 8 vCPUs (AMD EPYC).", "PBE0-D3(BJ) relaxations and vibrations, in the DFT code, 2 runs (5 to 8 atoms): 80 to 222 s each on 4 vCPUs (AMD EPYC).", "single points in four functionals, with PBE0's charges and bond orders, in the DFT code, 2 runs (5 to 8 atoms): 29 to 49 s each on 4 vCPUs (AMD EPYC).", "CCSD(T) in a triple-zeta basis, and MP2 in a quadruple-zeta one, in the DFT code, 2 runs (13 atoms): 176 to 191 s each on 16 vCPUs (AMD EPYC).", "CCSD(T) in a triple-zeta basis, and MP2 in a quadruple-zeta one, in the DFT code, 2 runs (5 to 8 atoms): 14 to 20 s each on 8 vCPUs (AMD EPYC).", "search for the saddle point, with the learned potential OrbMol-v2 (13 atoms): 173 s on 4 vCPUs (AMD EPYC).", "PBE0-D3(BJ) saddle search and vibrations, in the DFT code (13 atoms): 92 s on 8 vCPUs (AMD EPYC)."]}